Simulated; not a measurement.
{"series": "Adatoms on Co(0001) under 1.5% of biaxial compression", "what_changes": "the adatom", "about": "These values are gathered from the members' own records, and the series may have further members that aren't given here. A pair of members is compared in the methods that have both. The methods disagree on it if two put it in opposite orders, each by more than any stated margin, and it's otherwise too close to tell if one is within that margin. Signs are counted likewise. A percentage is null where the mean size is within the margin. Agreement between methods doesn't show that they're right.", "quantities": [{"quantity": "barrier for hopping, in the easiest direction, in eV", "methods_and_checks": ["Plane-wave PAW in the DFT code. Sites and paths were searched on a learned potential that was corrected to each member's first method, and were converged in every semilocal one, while any hybrid's values are single points. A barrier for hopping is the highest saddle on the lowest route that was found from the adatom's lowest site to a copy of it, less that site's energy. On flat faces, mostly of metals, r²SCAN+rVV10's barriers have a median error of 26% against 87 measurements, which misses our mark of 20%. No strained, capped, alloyed or partly covered metal was among them."], "members": [{"member": "Al", "RPBE": 0.037, "r²SCAN+rVV10": 0.149}, {"member": "Ti", "RPBE": 0.171, "r²SCAN+rVV10": 0.099}, {"member": "Co", "RPBE": 0.121, "r²SCAN+rVV10": 0.062}, {"member": "Ni", "RPBE": 0.131, "r²SCAN+rVV10": 0.047}, {"member": "Cu", "RPBE": 0.055, "r²SCAN+rVV10": 0.056}, {"member": "Mo", "RPBE": 0.294, "r²SCAN+rVV10": 0.203}, {"member": "Ru", "RPBE": 0.111, "r²SCAN+rVV10": 0.054}, {"member": "Ag", "RPBE": 0.031, "r²SCAN+rVV10": 0.034}, {"member": "Ta", "RPBE": 0.263, "r²SCAN+rVV10": 0.205}, {"member": "Ir", "RPBE": 0.141, "r²SCAN+rVV10": 0.04}, {"member": "Pt", "RPBE": 0.133, "r²SCAN+rVV10": 0.077}, {"member": "Au", "RPBE": 0.066, "r²SCAN+rVV10": 0.081}], "agreement": {"margin": 0.02, "r²SCAN+rVV10 against RPBE": {"on_each_member's_sign": {"agree": 12, "disagree": 0}, "on_each_pair's_order": {"agree": 33, "disagree": 10, "too_close_to_tell": 23}, "mean_difference": -0.0372, "mean_absolute_difference_as_percent_of_the_mean_size": 45.6, "mean_absolute_difference_in_changes_between_members_as_percent_of_their_mean_size": 69.2}}}, {"quantity": "adsorption energy, in eV", "methods_and_checks": ["Plane-wave PAW in the DFT code. Sites and paths were searched on a learned potential that was corrected to each member's first method, and were converged in every semilocal one, while any hybrid's values are single points. An adsorption energy is from the clean slab and the free atom, and is negative where the atom binds. Against 26 measured adsorption energies of metal atoms, nearly all on metals, r²SCAN+rVV10's median error is 26% (0.53 eV; always guessing the measured median gives 15%), and it binds too strongly in 21. That misses our mark of 10%."], "members": [{"member": "Al", "RPBE": -3.083, "r²SCAN+rVV10": -3.893}, {"member": "Ti", "RPBE": -4.781, "r²SCAN+rVV10": -4.986}, {"member": "Co", "RPBE": -3.326, "r²SCAN+rVV10": -3.956}, {"member": "Ni", "RPBE": -3.255, "r²SCAN+rVV10": -3.771}, {"member": "Cu", "RPBE": -2.512, "r²SCAN+rVV10": -3.374}, {"member": "Mo", "RPBE": -3.369, "r²SCAN+rVV10": -3.406}, {"member": "Ru", "RPBE": -4.162, "r²SCAN+rVV10": -4.892}, {"member": "Ag", "RPBE": -1.944, "r²SCAN+rVV10": -2.825}, {"member": "Ta", "RPBE": -5.967, "r²SCAN+rVV10": -6.566}, {"member": "Ir", "RPBE": -4.916, "r²SCAN+rVV10": -5.779}, {"member": "Pt", "RPBE": -4.348, "r²SCAN+rVV10": -5.305}, {"member": "Au", "RPBE": -2.557, "r²SCAN+rVV10": -3.574}], "agreement": {"margin": 0.02, "r²SCAN+rVV10 against RPBE": {"on_each_member's_sign": {"agree": 12, "disagree": 0}, "on_each_pair's_order": {"agree": 60, "disagree": 6}, "mean_difference": -0.676, "mean_absolute_difference_as_percent_of_the_mean_size": 18.3, "mean_absolute_difference_in_changes_between_members_as_percent_of_their_mean_size": 24.5}}}]}